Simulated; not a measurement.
{"formula": "MgRuGa", "space_group": "Amm2", "property": "Mössbauer parameters", "of": {"nucleus": "99Ru"}, "method": {"name": "r²SCAN", "program": "dft", "known_error": "In our tests its isomer shifts missed 11 measured ones by 0.06 mm/s on average, of a range of 1.9."}, "notes": ["The parameters are for atoms at rest. Velocities are for the γ ray of 89.4 keV. The coupling is eQVzz, for the excited level's tabulated quadrupole moment Q of +231 mb (Stone, IAEA, INDC(NDS)-0833, 2021). A site's number counts its element's sites in the structure's order.", "The isomer shift is against Ru metal, from the density at the nucleus by a straight line that is fitted to the measured shifts of 11 sites. Four of those are complex ions, which we calculated in salts of our own choice. We haven't compared this nucleus's calculated couplings with measured ones."], "caution": "The crystal's structure or ground state is in some doubt; see the notes after the results.", "values": {"sites": {"Ru1": {"isomer_shift_mm_per_s": -0.63, "quadrupole_coupling_mm_per_s": -0.05, "Vzz_1e21_V_per_m2": -0.63, "asymmetry": 0.22, "Vzz_axis": "along b"}, "Ru2": {"isomer_shift_mm_per_s": -0.54, "quadrupole_coupling_mm_per_s": -0.26, "Vzz_1e21_V_per_m2": -3.39, "asymmetry": 0.17, "Vzz_axis": "along a"}}, "mean_isomer_shift_mm_per_s": -0.59}, "structure": {"cell": {"a": 3.153, "b": 4.338, "c": 13.173}, "sites": [["Mg", "2a", 0, 0, 0], ["Mg", "2b", 0.5, 0, 0.1907], ["Ru", "2a", 0, 0, 0.3622], ["Ru", "2a", 0, 0, 0.6623], ["Ga", "2b", 0.5, 0, 0.514], ["Ga", "2b", 0.5, 0, 0.8192]], "relaxed_in": "r²SCAN", "starting_structure": "a calculated one from the Alexandria database"}, "ground_state": {"method": "r²SCAN", "program": "dft", "energy_above_hull_meV_per_atom": 52, "magnetic_order": "none"}, "notes_on_the_results": {"notes": ["At Ru1, a coarser mesh of k-points changes the quadrupole coupling by 0.01 mm/s.", "By Löwdin's projections, Ru1's d orbitals hold 7.72 electrons, and dxy + dx²−y² − (dxz + dyz)/2 − dz² is −0.10, with z along the axis of Vzz; Ru2's d orbitals hold 7.85 electrons, and dxy + dx²−y² − (dxz + dyz)/2 − dz² is +0.18, with z along the axis of Vzz. These counts move charge from anions to cations, so they compare only between sites with like neighbours, and to about 0.03 electron. A positive imbalance makes Vzz more positive, but uneven p orbitals, which aren't counted, often outweigh it.", "The remaining notes are on the crystal's structure and ground state.", "Another structure of this formula, one from OQMD in space group Cmcm, lies 22 meV per atom below the crystal."]}, "run_times": {"this_property": ["r²SCAN single point with electric field gradients (6 atoms, 4,500 k-points): 29 s on 16 vCPUs (Intel Xeon).", "r²SCAN single point with electric field gradients (6 atoms, 2,112 k-points): 91 s on 4 vCPUs (Intel Xeon).", "r²SCAN single point (6 atoms, 972 k-points): 55 s on 4 vCPUs (Intel Xeon).", "Together these used 17 vCPU-minutes."]}}